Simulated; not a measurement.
{"formula": "Li8Bi2Po", "space_group": "Immm", "property": "refractive index and optical absorption", "method": {"name": "r²SCAN with spin–orbit coupling, by independent particles, with the shift that would give HSE06's gap without the coupling, and without excitons, local fields or phonons", "program": "dft", "known_error": "In our tests it missed 15 measured gaps of compounds of Tl, Pb or Bi by 0.4 eV on average, mostly too low, and eight refractive indices were 4% too high."}, "notes": ["Each transition is smeared by 0.1 eV, which limits how well an onset is placed.", "The remaining notes are on the crystal's structure and ground state.", "Nearly all the compounds of Po from which the hull is built are copies of like elements' compounds, so a missing competing phase is likelier than usual.", "The ground state's two gaps alone don't show whether spin–orbit coupling has inverted the bands.", "Without spin–orbit coupling, the gap in r²SCAN of a compound of Pb, Bi or Po can be far wider than the real one, as it is in PbTe and Bi₂Te₃.", "With spin–orbit coupling a gap in r²SCAN is usually too narrow, unless the bands are inverted, so it needn't be nearer the real one than the gap without."], "caution": "Some of these results are doubtful; see the notes after them.", "values": {"refractive_index_at_long_wavelengths": 3.05, "electronic_permittivity": 9.31, "refractive_index_at_589_nm": 3.63, "refractive_index_at_589_nm_by_polarisation": {"along a": 3.59, "along b": 3.66, "along c": 3.63}, "birefringence_at_long_wavelengths": 0.134, "birefringence_at_589_nm": 0.068, "abbe_number": null, "onset_of_direct_absorption_at_1_per_μm_eV": 0.95, "onset_above_band_gap_eV": 0.33, "onset_of_direct_absorption_at_10_per_μm_eV": 2.16, "direct_absorption_at_589_nm_per_μm": 8.2, "efficiency_of_an_ideal_solar_cell_0.5_μm_thick_by_direct_absorption_percent": 15.2}, "structure": {"cell": {"a": 4.756, "b": 6.671, "c": 14.35}, "sites": [["Li", "4g", 0, 0.2813, 0], ["Li", "4i", 0, 0, 0.1816], ["Li", "8l", 0, 0.2342, 0.3417], ["Bi", "4j", 0.5, 0, 0.3238], ["Po", "2b", 0, 0.5, 0.5]], "relaxed_in": "r²SCAN", "starting_structure": "a guess, made by putting other elements into another crystal's structure, with its cell estimated from like compounds, by learned potentials and a fit to DFT's volumes"}, "ground_state": {"method": "r²SCAN", "program": "dft", "energy_above_hull_meV_per_atom": 17, "magnetic_order": "none"}, "notes_on_the_results": {"notes": ["Every transition is moved up by 0.07 eV, which without the coupling would make the least direct gap 1.12 eV, as in HSE06. The coupling narrows r²SCAN's least direct gap by 0.37 eV, to 0.68 eV, which the shift makes 0.75 eV. It narrows r²SCAN's band gap by 0.51 eV, and the same change turns the 1.12 eV in HSE06 into 0.62 eV.", "Some polarisation reaches 1 per μm at 0.90 eV, and at 1.62 eV all of them do, a spread of 0.72 eV. By axis, it is first reached at 1.62 eV along a, 0.90 eV along b and 1.03 eV along c.", "Up to 8 eV, the mean ε₂, smoothed by 0.1 eV, has a peak of 17 at 3.6 eV.", "Light of 589 nm lies above the direct gap, so the index there is the real part of a complex one, which we haven't tested and which can change fast with the wavelength. The mean index rises by 0.2635 from 656 to 486 nm, for an Abbe number of 10.0, which doesn't count, since the crystal absorbs at or near those wavelengths.", "Sunlight (AM1.5G) offers 61.7 mA/cm² above the band gap of 0.62 eV, of which a film 500 nm thick on a mirror, with no reflection at its front, absorbs 48.8 by direct transitions. With only the radiative loss of a perfect absorber with that gap, a film's efficiency would be 15.2%.", "Without the coupling, by the same functional and shift, absorption would reach 1 per μm at 1.49 eV, which is 0.37 eV above its band gap of 1.12 eV; the spread between polarisations would be 0.63 eV; at 589 nm the absorption would be 4.4 per μm and the index 3.50; a film's efficiency would be 23.0%."]}, "run_times": {"this_property": ["r²SCAN single point (11 atoms, 48 k-points): 8 s on 4 vCPUs (Intel Xeon).", "HSE06 single point (11 atoms, 72 k-points): 31 s on 16 vCPUs (Intel Xeon).", "r²SCAN+SOC single point with band energies (11 atoms, 48 k-points, with a search for the band edges over many further k-points): 2.5 min on 16 vCPUs (Intel Xeon).", "r²SCAN+SOC ground state and band symmetries (11 atoms, 6×6×6 k-mesh): 49 s on 16 vCPUs (Intel Xeon).", "r²SCAN+SOC single point with independent-particle optics (11 atoms, 135 k-points, 3,645-point k-mesh for the optics, 88 empty bands): 67 min on 16 vCPUs (Intel Xeon).", "r²SCAN single point with independent-particle optics (11 atoms, 135 k-points, 3,645-point k-mesh for the optics, 44 empty bands): 2.9 min on 16 vCPUs (Intel Xeon).", "r²SCAN single point with independent-particle optics (11 atoms, 72 k-points, 44 empty bands, k·p interpolation between the k-points): 2.4 min on 4 vCPUs (Intel Xeon).", "Together these used 20 vCPU-hours."]}}